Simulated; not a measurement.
{"formula": "Mg2Ta2Ir3", "space_group": "R-3m", "property": "Mössbauer parameters", "of": {"nucleus": "193Ir"}, "method": {"name": "r²SCAN", "program": "dft", "known_error": "These runs use's own PAW data, which differ from the ground state's."}, "notes": ["Spin–orbit coupling is left out, which can move the gradients at and beside Ta and Ir. In our tests it moved some heavy elements' by next to nothing, and Bi's in Bi₂Se₃ by over half."], "caution": "Some of these results are doubtful; see the notes after them.", "structure": {"cell": {"a": 4.435, "c": 21.696}, "sites": [["Mg", "6c", 0, 0, 0.1323], ["Ta", "6c", 0, 0, 0.3829], ["Ir", "3a", 0, 0, 0], ["Ir", "6c", 0, 0, 0.2616]], "relaxed_in": "r²SCAN", "starting_structure": "a calculated one from the Alexandria database"}, "values": {"sites": {"Ir1": {"isomer_shift_mm_per_s": 0.47, "quadrupole_splitting_mm_per_s": -0.66, "Vzz_1e21_V_per_m2": -4.3, "asymmetry": 0, "Vzz_axis": "along c (towards a neighbouring Mg)"}, "Ir2": {"isomer_shift_mm_per_s": 1.63, "quadrupole_splitting_mm_per_s": 0.2, "Vzz_1e21_V_per_m2": 1.3, "asymmetry": 0, "Vzz_axis": "along c (along its bonds to Mg and Ta)"}}, "mean_isomer_shift_mm_per_s": 1.25}, "ground_state": {"method": "r²SCAN", "program": "dft", "energy_above_hull_meV_per_atom": 50, "magnetic_order": "none"}, "notes_on_the_results": {"notes": ["The parameters are for atoms at rest. Velocities are for the γ ray of 73 keV. The splitting has the sign of eQVzz, for the ground level's tabulated quadrupole moment Q of +751 mb (Stone, IAEA, INDC(NDS)-0833, 2021). A site's number counts its element's sites in the structure's order.", "At Ir2, a coarser mesh of k-points changes the quadrupole splitting by 0.03 mm/s.", "By Löwdin's projections in the DFT code, Ir1's d orbitals hold 8.05 electrons, and dxy + dx²−y² − (dxz + dyz)/2 − dz² is −0.12, with z along the axis of Vzz; Ir2's d orbitals hold 8.13 electrons, and dxy + dx²−y² − (dxz + dyz)/2 − dz² is −0.07, with z along the axis of Vzz. These counts move charge from anions to cations, so they compare only between sites with like neighbours, and to about 0.03 electron. A positive imbalance makes Vzz more positive, but uneven p orbitals, which aren't counted, often outweigh it.", "The isomer shift is against Ir metal, from the density at the nucleus by a straight line that is fitted to the measured shifts of 7 sites. So few sites make the known error itself unsure, and five of them are complex ions, which we calculated in salts of our own choice."]}, "run_times": {"this_property": ["r²SCAN single point with electric field gradients (7 atoms, 4,000 k-points): 1.9 min on 4 vCPUs (Intel Xeon).", "r²SCAN single point with electric field gradients on a coarser k-mesh as a check (7 atoms, 1,372 k-points): 52 s on 4 vCPUs (Intel Xeon).", "r²SCAN single point (7 atoms, 864 k-points): 13 s on 4 vCPUs (AMD EPYC).", "Together these used 12 vCPU-minutes."]}}